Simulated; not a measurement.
{"material": "amorphous Si₆₂H₂₂B₁₆ at 1.981 g/cm³", "nominal_atomic_percent": {"B": 16.0, "H": 22.0, "Si": 62.0}, "how_its_cells_were_made": "Learned potentials (NEPs) cooled 6 melts of about 118 atoms (starting temperature 2400 to 2500 K) at 5.4 to 85 K/ps, at the stated density. Of several coolings of each, the amorphous one of lowest energy was annealed by the learned potential PET-MAD. The amorphous ones were 6 from NEP89. VASP, in r²SCAN+rVV10 without spin, then relaxed each glass's atoms at 0 K. Springs hindered gas molecules from forming while it was hot. The density is an input. So fast a quench leaves far more dangling bonds than a real film has, and the composition may really crystallise or unmix.", "cell": "Number 4 of 6. One cell's values scatter about the glass's.", "atoms_in_the_cell": {"B": 19, "H": 25, "Si": 72}, "structure": {"method": "A learned potential's quench, last relaxed in r²SCAN+rVV10 by our DFT code.", "cubic_cell_side_angstrom": 12.36, "positions_angstrom": {"B": [[6.82, 10.58, 11.29], [7.83, 10.45, 8.54], [1.85, 6.22, 6.15], [11.91, 3.53, 2.72], [2.49, 4.72, 6.5], [2.63, 3.83, 8.06], [6.73, 9.78, 7.46], [5.88, 6.48, 0.63], [1.29, 2.23, 10.44], [8.47, 11.91, 8.94], [8.2, 10.67, 10.24], [5.58, 1.73, 9.83], [7.02, 2.74, 9.73], [0.08, 1.45, 9.65], [9.83, 12.24, 5.93], [2.7, 1.49, 3.64], [8.51, 6.86, 7.82], [4.26, 6.46, 0.03], [3.45, 3.36, 6.48]], "H": [[3.58, 11.0, 0.85], [0.58, 3.5, 2.12], [6.72, 11.99, 11.38], [10.91, 0.09, 0.49], [10.41, 10.27, 0.72], [7.56, 12.02, 8.12], [9.31, 10.54, 10.71], [4.44, 2.36, 10.04], [2.39, 1.76, 10.58], [6.15, 7.55, 1.17], [0.95, 6.55, 6.9], [1.76, 1.29, 2.91], [6.96, 10.35, 0.11], [2.33, 11.77, 11.28], [11.94, 10.91, 10.25], [3.76, 1.63, 3.06], [2.7, 8.37, 4.24], [3.41, 6.87, 0.78], [0.2, 9.9, 1.4], [2.52, 2.37, 1.06], [8.17, 9.56, 9.53], [1.82, 8.44, 0.37], [1.3, 5.81, 1.88], [3.3, 5.99, 2.8], [9.22, 7.7, 8.31]], "Si": [[3.7, 4.59, 3.09], [3.75, 3.2, 1.14], [2.51, 3.28, 4.6], [2.94, 9.29, 7.88], [6.7, 8.3, 4.41], [8.81, 2.86, 4.1], [9.45, 5.13, 4.84], [8.11, 3.96, 11.02], [4.04, 7.62, 10.74], [6.2, 0.13, 2.69], [0.91, 11.35, 5.33], [9.65, 5.33, 7.15], [3.68, 11.36, 11.77], [3.09, 1.36, 7.03], [5.02, 9.87, 10.58], [11.77, 5.25, 11.9], [2.98, 0.09, 5.01], [6.86, 10.35, 5.5], [9.65, 2.96, 7.48], [8.59, 1.51, 9.33], [10.68, 2.32, 9.67], [6.24, 4.2, 8.39], [6.24, 1.26, 6.26], [9.0, 2.78, 0.53], [0.43, 8.51, 0.91], [4.98, 10.51, 8.32], [8.57, 1.46, 6.01], [11.39, 9.34, 7.55], [12.11, 11.88, 9.11], [8.39, 11.63, 2.4], [11.83, 2.57, 6.57], [11.34, 7.58, 11.67], [11.22, 5.44, 3.34], [0.55, 6.89, 2.61], [11.51, 5.71, 8.53], [8.77, 7.23, 3.99], [8.96, 11.0, 4.65], [3.57, 4.69, 11.68], [1.23, 2.29, 8.11], [4.94, 6.71, 8.68], [5.24, 6.92, 5.34], [10.11, 11.38, 7.73], [10.17, 9.13, 3.84], [9.0, 6.08, 1.94], [6.91, 7.81, 7.11], [10.62, 4.3, 1.3], [1.48, 5.3, 8.93], [5.01, 0.59, 8.19], [4.11, 3.93, 9.48], [5.48, 3.5, 6.2], [10.32, 4.52, 10.22], [5.32, 11.98, 4.77], [6.73, 5.25, 2.11], [3.49, 7.22, 6.84], [12.19, 9.16, 5.21], [7.38, 2.99, 2.15], [1.51, 7.54, 4.64], [2.02, 7.62, 9.45], [1.05, 10.66, 7.55], [9.12, 7.62, 0.15], [0.24, 3.6, 4.64], [10.84, 1.87, 3.26], [9.37, 9.59, 1.55], [7.21, 6.25, 9.18], [11.54, 0.63, 5.19], [7.36, 6.22, 11.59], [9.92, 0.78, 1.37], [5.72, 4.91, 4.27], [5.43, 0.58, 11.48], [1.35, 4.22, 11.06], [11.97, 7.88, 9.38], [5.58, 1.71, 1.18]]}}, "density": {"method": "It's an input.", "g_per_cm3": 1.98}, "pressure": {"method": "The static pressure at that density, in r²SCAN+rVV10 by our DFT code.", "known_error": "It was within 1.5 GPa of VASP's in 19 films. It depends on the quench, and isn't a prediction of a deposited film's stress.", "gpa": -1.3}, "thermal_conductivity": {"method": "Calculated by the harmonic theory of Allen and Feldman, in r²SCAN+rVV10 without spin, by our plane-wave PAW DFT code. That relaxed the cell's atoms again at its volume, to 0.003 eV/Å, and found its force constants by perturbation theory, at 500 eV and the k-point (¼, ¼, ¼). They were interpolated to 4×4×4 wavevectors. The long-ranged forces of the Born charges are left out in this cell, where the filled and empty levels at that k-point, which may be a defect's, lie within 0.5 eV, and the levels there are smeared by 0.05 eV. A mode's diffusivity sums its couplings to the others by the heat flux, and we gave that sum's delta function a Gaussian's standard deviation of 1.1 meV, which is four spacings of the lower half of the modes. The modes have Bose–Einstein statistics, and the structure is frozen at every temperature. Anharmonicity, the long free paths of sound waves, any electrons' heat and a film's interfaces are left out.", "known_error": "It failed its check, and can read far too low. For 17 films of silicon nitride, silicon and carbon at room temperature, it gave a median 0.7 of the measured value, and 0.4 to 1.0 for eight in ten. It told them apart no better than one constant does. Hydrogenated silicon came out at a third of the measured value, and a bulk diamond-like carbon at under a tenth. Three carbon films read 0.8 to 1.5 at room temperature, and 0.4 to 0.9 at 100 K.", "at_300_k_w_per_m_k": 0.533, "along_x_y_and_z_at_300_k_w_per_m_k": [0.541, 0.55, 0.507], "by_temperature_w_per_m_k": {"100 K": 0.324, "150 K": 0.421, "200 K": 0.478, "250 K": 0.511, "300 K": 0.533, "400 K": 0.557, "500 K": 0.569, "600 K": 0.576}}, "run_times": ["r²SCAN+rVV10 relaxation, perturbation theory and Allen–Feldman sums in our DFT code (116 atoms): 1,543 s on 16 vCPUs (AMD EPYC)."]}